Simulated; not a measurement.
{"formula": "CuInP2S6", "space_group": "Cc", "property": "Pockels effect", "method": {"name": "r²SCAN perturbation theory for χ⁽²⁾, the Raman tensors and the Born charges, and r²SCAN+rVV10 finite displacements for the vibrations at Γ, in a clamped cell at 0 K and at low optical frequency", "program": "The DFT code, with our own scripts for combining those by Veithen, Gonze and Ghosez's formula", "known_error": "In our tests on ten bulk crystals with gaps over 1.5 eV in r²SCAN, a main entry was typically 16% from the measured one and 0.6 to 1.3 times it, but three or four times off against films of AlN and GaN, and other entries were rougher."}, "notes": ["r is in Voigt's notation, with x along a, y along b and z normal to both. Symmetry gives the entries that aren't listed, and all change sign in the inverted crystal.", "Each largest value is over all polarisations of the light and directions of the field. The field's sense, which isn't given, is the one that makes r positive, and its parts' signs follow that.", "A field E changes the refractive index n by −n³rE/2.", "Copper's filled 3d levels lie too high in r²SCAN, which often makes the gap far too narrow, so the electrons' response may be several times too large.", "The electrons' and the ions' parts are given for the six largest entries only.", "The remaining notes are on the crystal's structure and ground state.", "r²SCAN+rVV10 puts Cu's and Ag's filled d levels too high, so such a compound's gap is typically 0.6 to 1.1 eV too narrow, and can close."], "structure": {"cell": {"a": 6.092, "b": 10.552, "c": 13.259, "beta": 98.86}, "sites": [["Cu", "4a", 0, 0.0852, 0], ["In", "4a", 0.0405, 0.2483, 0.6358], ["P", "4a", 0.0101, 0.418, 0.0356], ["P", "4a", 0.0626, 0.4172, 0.206], ["S", "4a", 0.1343, 0.4137, 0.4914], ["S", "4a", 0.1741, 0.0971, 0.4891], ["S", "4a", 0.1786, 0.2659, 0.9888], ["S", "4a", 0.396, 0.4245, 0.2485], ["S", "4a", 0.4016, 0.073, 0.2442], ["S", "4a", 0.4282, 0.2469, 0.7451]], "relaxed_in": "r²SCAN+rVV10", "starting_structure": "a calculated one from the Open Quantum Materials Database"}, "values": {"largest_r_pm_per_V": 7.23, "largest_n3r_pm_per_V": 73.8, "largest_n3r_over_the_permittivity_along_the_field_pm_per_V": 12.0, "of_the_largest_r": {"light_polarised": "at θ = 4° from z and φ = 0° from x", "field": "at θ = 8° from z and φ = 0° from x", "electrons_part_pm_per_V": 1.51, "ions_part_pm_per_V": 5.72, "clamped_permittivity_along_the_field": 6.26, "vibrations_that_give_most": [{"frequency_cm-1": 55, "part_pm_per_V": 4.32, "kinetic_energy": "83% on Cu"}, {"frequency_cm-1": 103, "part_pm_per_V": 1.34, "kinetic_energy": "45% on S, 39% on In and 14% on P"}]}, "r_pm_per_V": {"r33": 7.12, "r31": 1.0, "r53": 0.46, "r51": 0.42, "r42": 0.4, "r23": -0.34, "r13": -0.27, "r21": -0.18, "r11": 0.12, "r62": -0.11}, "electrons_parts_pm_per_V": {"r33": 1.5, "r31": 0.09, "r53": 0.05, "r51": 0.35, "r42": 0.39, "r23": 0.25}, "ions_parts_pm_per_V": {"r33": 5.62, "r31": 0.91, "r53": 0.41, "r51": 0.07, "r42": 0.0, "r23": -0.59}, "refractive_indices_for_light_polarised": {"along z": 2.165, "along b": 2.699, "along a": 2.706}}, "ground_state": {"method": "r²SCAN+rVV10", "program": "dft", "energy_above_hull_meV_per_atom": 1, "magnetic_order": "none"}, "notes_on_the_results": {"notes": ["The electrons' response keeps r²SCAN's own gap, which is about 1.9 eV on its k-mesh, though a mesh can miss the band edges. The cell is clamped, as above its acoustic resonances, so the part that a piezoelectric strain adds is left out.", "The product n³r is largest for about the same light and field as r.", "The ratio of n³r to the clamped permittivity along the field is largest for about the same light and field as r."]}, "run_times": {"this_property": ["r²SCAN DFPT Raman tensors and χ⁽²⁾ with their ground state (20 atoms, 32 k-points, 256-point k-mesh for the density and further k-points of its own for the field's response): 20 min on 16 vCPUs (Intel Xeon).", "r²SCAN+rVV10 finite-difference Γ-point phonons with their ground state (20 atoms, 45 k-points): 16 s on one H100 GPU.", "r²SCAN DFPT permittivity and Born charges with their ground state (20 atoms, 45 k-points, further k-points of its own for the field's response): 1.7 min on 16 vCPUs (AMD EPYC).", "Together these used 5.8 vCPU-hours and 16 s of an H100."]}}